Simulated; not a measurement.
{"formula": "Cs6Au5H", "space_group": "C2/m", "property": "Bader charges", "method": {"name": "r²SCAN, with Bader's analysis of the density", "program": "our DFT code", "known_error": "In our tests on over 100 crystals, our DFT code's and VASP's mean charges of an element differed by 0.01 e in the median, and by about 0.3 e at most, in perchlorates, where our DFT code's match a calculation with all the electrons."}, "notes": ["A Bader charge is not an oxidation state: in a salt it's usually smaller, and in an alloy it also counts how the atoms share the space.", "Our own script averages the atoms' charges, and gives any maximum of the density on a bond between two like atoms of a non-metal or metalloid to those atoms.", "The values leave out spin–orbit coupling.", "The remaining notes are on the crystal's structure and ground state.", "In an intermetallic compound, boride, carbide or silicide of a transition metal, the gap in r²SCAN can be too wide as well as too narrow."], "values": {"mean_charges_e": {"Cs": 0.79, "Au": -0.79, "H": -0.78}, "mean_basin_volumes_Å3": {"Cs": 41.7, "Au": 52.0, "H": 26.4}}, "structure": {"cell": {"a": 8.775, "b": 15.145, "c": 8.738, "beta": 109.53}, "sites": [["Cs", "4i", 0.2674, 0, 0.7419], ["Cs", "8j", 0.2358, 0.3431, 0.7379], ["Au", "2a", 0, 0, 0], ["Au", "4g", 0, 0.3258, 0], ["Au", "4h", 0, 0.1653, 0.5], ["H", "2d", 0, 0.5, 0.5]], "relaxed_in": "r²SCAN", "starting_structure": "a calculated one from the Alexandria database"}, "ground_state": {"method": "r²SCAN", "program": "our DFT code", "energy_above_hull_meV_per_atom": 64, "magnetic_order": "none"}, "notes_on_the_results": {"notes": ["The basins leave out 2% of the cell, where the density is under 0.001 electrons per bohr³."]}, "run_times": {"this_property": ["Our DFT code, r²SCAN single point with Bader charges (12 atoms, 80 k-points): 60 s on 4 vCPUs (Intel Xeon)."]}}